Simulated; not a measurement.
{"formula": "CuAlP2S6", "space_group": "R3", "property": "surface energy and band edges", "of": {"face": "(0 0 0 1)", "terminations": ["3 S, with Cu at 0.28 Å beneath it as cut", "3 S, with P at 0.48 Å beneath it as cut"]}, "method": {"name": "r²SCAN+rVV10 on a slab", "program": "dft"}, "notes": ["The cut breaks no bond between nearest neighbours.", "The slab's two sides differ, so its energy and stress are their means, and any pair of numbers is in the order of the terminations.", "The slab is bare and stoichiometric. A learned potential (PET-OMat) chose its cut.", "The remaining notes are on the crystal's structure and ground state.", "r²SCAN+rVV10 puts Cu's and Ag's filled d levels too high, so such a compound's gap is typically 0.6 to 1.1 eV too narrow, and can close."], "caution": "Some of these results are doubtful; see the notes after them.", "values": {"mean_surface_energy_J_per_m2": null, "ionisation_energy_eV": null, "electron_affinity_eV": null}, "structure": {"cell": {"a": 5.952, "c": 19.341}, "sites": [["Cu", "3a", 0, 0, 0], ["Al", "3a", 0, 0, 0.4106], ["P", "3a", 0, 0, 0.6802], ["P", "3a", 0, 0, 0.793], ["S", "9b", 0.0055, 0.3501, 0.1514], ["S", "9b", 0.0191, 0.6426, 0.9856]], "relaxed_in": "r²SCAN+rVV10", "starting_structure": "a calculated one, made by putting other elements into a structure from the Materials Project or the Crystallography Open Database and relaxing it with the learned potential PET-OMat", "slab": {"atoms": 30, "thickness_A": 19.3, "surface_cell": {"a": 5.95, "b": 5.95, "gamma": 120.0}}}, "ground_state": {"method": "r²SCAN+rVV10", "program": "dft", "energy_above_hull_meV_per_atom": 3, "magnetic_order": "none"}, "notes_on_the_results": {"notes": ["As cut, the slab has an electric field inside, from a polar cut or from charge that passes between its sides, and it wasn't relaxed. Another termination of this face needn't have one. Such a field tilts a slab's levels, and makes its energy depend on its thickness. So its figures are unreliable, and none is given as a value."], "on_the_method": {"known_error": "None applies, since it gives no value."}}, "run_times": {"this_property": ["The learned potential PET-OMat, first guess at the structure, which DFT may not use (10 atoms): 14 s on 4 vCPUs (AMD EPYC).", "The learned potential PET-OMat, screening and relaxations of candidate slabs (at most 128 atoms, 13 faces): 3.0 min on 16 vCPUs (Intel Xeon).", "r²SCAN+rVV10 single point (30 atoms, 16 k-points, cell with vacuum): 10 s on 16 vCPUs (AMD EPYC).", "r²SCAN+rVV10 single point (10 atoms, 4×4×4 k-mesh): 4 s on 4 vCPUs (AMD EPYC 9R45).", "r²SCAN+rVV10 single point with band energies, 2 runs (10 atoms, bands at 1 k-point): 9 s (50 k-points) and 9 s (4×4×4 k-mesh) on 4 vCPUs (AMD EPYC).", "HSE06 single point with band energies (10 atoms, 4×4×4 k-mesh, bands at 4 k-points): 18 s on 16 vCPUs (AMD EPYC).", "Together these used 58 vCPU-minutes."]}}